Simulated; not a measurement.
{"reaction": "AlMe2(OtBu) → AlMe(OtBu) + Me", "what": "Loss of Me from (tert-butoxo)dimethylaluminium as a radical, in the gas", "ligands": {"Me": "methyl", "OtBu": "tert-butoxo"}, "about": "Each species is calculated as one uncharged molecule in vacuum, in its lowest form found, whatever its form in a real solid, liquid or vapour. Molecules are chosen to fill series, and some have never been made.", "series": ["Loss of Me from MMe2(OtBu) as a radical, in the gas", "Loss of X from Al(OtBu)X2 as a radical, in the gas", "Loss of Me from AlMe2Z as a radical, in the gas"], "method": {"program": "The DFT code, in Gaussian basis sets, with all electrons and scalar relativity (X2C).", "structures": "Shapes, conformers and spins were searched with the learned potential OrbMol-v2. The lowest few of each spin were then relaxed in PBE0-D3(BJ), which also gave the harmonic vibrations. That used x2c-TZVPPall on C and H, and the energies' basis on other atoms.", "energies": "Single points on those structures, each with a search for lower electronic states, in x2c-TZVPPall (quadruple zeta from K on) with added diffuse functions, and with no counterpoise correction. Open shells are unrestricted, and so is a singlet where that lowers it. Each species has the spin that is lowest in ωB97M-V, which is the main method. ωB97M(2) is a double hybrid.", "CCSD(T)": "On restricted Hartree–Fock orbitals, in x2c-TZVPPall, plus MP2's change on going to x2c-QZVPPall with added diffuse functions. Hf to Hg instead have cc-pwCVTZ-PP and cc-pwCVQZ-PP, with core potentials. The valence is correlated, with any shells just under it, and the rest is frozen. It isn't extrapolated to a complete basis.", "thermal_terms": "An ideal gas at 1 bar, of rigid rotors with PBE0-D3(BJ)'s unscaled harmonic vibrations. The entropy of modes under about 100 cm⁻¹ is damped by Grimme's formula. Only one conformer counts, so entropies and free energies of floppy molecules are rough. All the methods share these terms, and the spin–orbit shift.", "charges_and_bond_orders": "Intrinsic charges and spin populations come from the DFT code's own form of intrinsic atomic orbitals, and bond orders are Wiberg–Mayer indices in similar orbitals.", "spin_orbit_coupling": "Only degenerate radicals' first-order lowering is counted, from their PBE0 orbitals, or for a free atom from the DFT code's built-in PBE atom."}, "check_against_measurements": "This reaction counts as unchecked, as the check had too few cases like it. On 36 measured main-group bond enthalpies (nearly all to H, halogens or alkyls, and none of them to Ga or In), ωB97M-V is off by a mean of 10 kJ/mol (3.1%), and passes the marks that were set beforehand.", "check_of_the_search": "Of 139 random reactions that were searched again, with 2.5 times the effort and other random starts, 0 of 263 species and 2 of 32 saddles came out over 4 kJ/mol lower. The largest fall in a barrier was 41 kJ/mol (13%). The reaction enthalpies moved by a mean of 0.1 kJ/mol (0.04%). That leaves out 1 whose repeat hadn't ended.", "products_less_reactants": {"enthalpy_at_298_K_kJ_per_mol": {"ωB97M-V": 357.2, "PBE0-D3(BJ)": 331.4, "r²SCAN-D4": 318.4, "ωB97M(2)": 350.7, "CCSD(T)": 344.7}, "agreement": "The 5 values agree on its sign. They span 39 kJ/mol, or 11% of ωB97M-V's.", "its_parts_kJ_per_mol": {"ωB97M-V electronic energy": 369.9, "spin–orbit shift": 0.0, "PBE0-D3(BJ) zero-point energy": -17.1, "heating to 298 K": 4.4}, "PBE0-D3(BJ)_entropy_at_298_K_J_per_mol_K": 155, "ωB97M-V_Gibbs_energy_at_1_bar_kJ_per_mol": {"298 K": 311, "500 K": 279, "700 K": 247}, "D3(BJ)_dispersion's_part_of_PBE0's_value_kJ_per_mol": 6.2}, "the_broken_bond_in_PBE0-D3(BJ)": {"ligand": "Me", "distances_Å": {"Al–C": 1.953}, "bond_order": 0.8, "relaxed_force_constant_N_per_m": 229, "ligand's_intrinsic_charge_e": -0.4, "ligand's_Bader_charge_e": -0.76, "electronic_energy_to_part_the_unrelaxed_fragments_kJ_per_mol": 384, "their_relaxation_afterwards_kJ_per_mol": {"the rest": -1, "the ligand": -39}}, "ceilings_on_the_rate": {"method": "A rough ceiling, as no path was searched: the equilibrium constant, times the rate at which the two products would rejoin if every collision of hard spheres 5 Å across did so, and at most kT/h. A barrier to rejoining, a change of spin or the need to line up makes the real rate lower, perhaps by powers of ten. It's the forward rate alone, in the high-pressure limit, so a small molecule at a reactor's pressure can be far slower, and a surface far faster. The rates aren't checked against measurements, and an error of 10 kJ/mol changes one 8-fold at 300 °C. The methods share their entropies, whose error can be tenfold too, and isn't in the spread.", "200 °C": {"log10_of_the_rate_per_s": {"ωB97M-V": -21.2, "PBE0-D3(BJ)": -18.4, "r²SCAN-D4": -16.9, "ωB97M(2)": -20.5, "CCSD(T)": -19.8}, "spread_across_methods_in_powers_of_ten": 4.3, "in_ωB97M-V": {"set_by": "the products' parting", "ΔH_kJ_per_mol": 357, "log10_of_the_prefactor_of_exp(−ΔH/RT)_per_s": 18.2}}, "300 °C": {"log10_of_the_rate_per_s": {"ωB97M-V": -14.3, "PBE0-D3(BJ)": -12.0, "r²SCAN-D4": -10.8, "ωB97M(2)": -13.7, "CCSD(T)": -13.2}, "spread_across_methods_in_powers_of_ten": 3.5, "in_ωB97M-V": {"set_by": "the products' parting", "ΔH_kJ_per_mol": 356, "log10_of_the_prefactor_of_exp(−ΔH/RT)_per_s": 18.1}}, "400 °C": {"log10_of_the_rate_per_s": {"ωB97M-V": -9.5, "PBE0-D3(BJ)": -7.5, "r²SCAN-D4": -6.5, "ωB97M(2)": -9.0, "CCSD(T)": -8.5}, "spread_across_methods_in_powers_of_ten": 3.0, "in_ωB97M-V": {"set_by": "the products' parting", "ΔH_kJ_per_mol": 356, "log10_of_the_prefactor_of_exp(−ΔH/RT)_per_s": 18.1}}}, "species": [{"species": "AlMe2(OtBu)", "name": "(tert-butoxo)dimethylaluminium", "formula": "C6H15AlO", "spin": "singlet", "starts_relaxed": {"by the learned potential": 32, "by DFT, until clearly higher": 3}, "in_PBE0-D3(BJ)": {"bonds_to_the_centre": [{"ligand": "Me", "count": 2, "distances_Å": {"Al–C": 1.953}, "bond_order": 0.8, "relaxed_force_constant_N_per_m": 229, "ligand's_intrinsic_charge_e": -0.4}, {"ligand": "OtBu", "count": 1, "distances_Å": {"Al–O": 1.693}, "bond_order": 0.83, "relaxed_force_constant_N_per_m": 386, "ligand's_intrinsic_charge_e": -0.47}], "angles_degrees": {"C–Al–C": [123], "C–Al–O": [115, 121]}, "centre's_charge_e": {"intrinsic": 1.25, "Bader": 2.36}, "dipole_moment_D": 0.81, "highest_filled_level_eV": -7.36, "orbital_gap_eV": 6.94, "zero_point_energy_kJ_per_mol": 517.0, "entropy_at_298_K_J_per_mol_K": 461, "strongest_harmonic_infrared_bands_[cm⁻¹,km/mol]": [[718, 121], [745, 98], [1086, 210], [1245, 202], [3133, 113]], "atoms_Å": "Al 0.000 0.000 0.000; C -0.110 0.569 1.865; H 0.523 -0.065 2.496; H 0.235 1.597 1.999; H -1.123 0.498 2.266; C 1.127 0.883 -1.315; H 0.681 1.830 -1.637; H 2.110 1.128 -0.903; H 1.271 0.270 -2.207; C -3.121 -1.575 0.255; C -1.811 -2.273 -0.089; C -1.240 -2.962 1.145; C -2.035 -3.289 -1.200; O -0.889 -1.323 -0.572; H -2.967 -0.843 1.051; H -3.873 -2.290 0.593; H -3.510 -1.056 -0.623; H -1.078 -2.240 1.948; H -0.285 -3.433 0.902; H -1.918 -3.734 1.514; H -2.422 -2.791 -2.090; H -1.092 -3.772 -1.462; H -2.747 -4.058 -0.893"}}, {"species": "AlMe(OtBu)", "name": "(tert-butoxo)(methyl)aluminium", "formula": "C5H12AlO", "spin": "doublet", "⟨S²⟩_in_ωB97M-V": 0.752, "starts_relaxed": {"by the learned potential": 32, "by DFT, until clearly higher": 3}, "in_PBE0-D3(BJ)": {"bonds_to_the_centre": [{"ligand": "Me", "count": 1, "distances_Å": {"Al–C": 1.967}, "bond_order": 0.88, "relaxed_force_constant_N_per_m": 203, "ligand's_intrinsic_charge_e": -0.36}, {"ligand": "OtBu", "count": 1, "distances_Å": {"Al–O": 1.695}, "bond_order": 0.88, "relaxed_force_constant_N_per_m": 362, "ligand's_intrinsic_charge_e": -0.46}], "angles_degrees": {"C–Al–O": [114]}, "centre's_charge_e": {"intrinsic": 0.82, "Bader": 1.56}, "centre's_intrinsic_spin_population": 0.78, "dipole_moment_D": 0.53, "highest_filled_level_eV": -5.15, "orbital_gap_eV": 3.21, "zero_point_energy_kJ_per_mol": 421.7, "entropy_at_298_K_J_per_mol_K": 422, "strongest_harmonic_infrared_bands_[cm⁻¹,km/mol]": [[1077, 184], [1239, 208], [1387, 49], [3119, 62], [3135, 94]], "atoms_Å": "Al 0.000 0.000 0.000; C 1.603 1.091 0.326; H 2.260 1.035 -0.547; H 2.158 0.778 1.210; H 1.305 2.136 0.455; C -3.144 0.250 -1.515; C -1.865 -0.143 -2.243; C -1.792 0.553 -3.595; C -1.804 -1.655 -2.424; O -0.752 0.287 -1.492; H -4.028 -0.036 -2.088; H -3.169 1.329 -1.357; H -3.193 -0.244 -0.541; H -2.633 0.265 -4.230; H -0.864 0.288 -4.104; H -1.812 1.635 -3.461; H -2.639 -2.013 -3.031; H -0.873 -1.937 -2.919; H -1.847 -2.155 -1.454"}}, {"species": "Me", "name": "methyl radical", "formula": "CH3", "smiles": "[CH3]", "spin": "doublet", "⟨S²⟩_in_ωB97M-V": 0.753}], "run_times": ["search over shapes, conformers and spins, with the learned potential OrbMol-v2, 3 runs (4 to 23 atoms): 14 to 127 s each on 4 vCPUs (AMD EPYC).", "PBE0-D3(BJ) relaxations and vibrations, in the DFT code, 2 runs (19 to 23 atoms): 132 to 202 s each on 8 vCPUs (AMD EPYC).", "single points in four functionals, with PBE0's charges and bond orders, in the DFT code, 2 runs (19 to 23 atoms): 81 s each on 8 vCPUs (AMD EPYC).", "PBE0-D3(BJ) relaxations and vibrations, in the DFT code (4 atoms): 14 s on 4 vCPUs (Intel Xeon).", "single points in four functionals, with PBE0's charges and bond orders, in the DFT code (4 atoms): 15 s on 4 vCPUs (AMD EPYC).", "CCSD(T) in a triple-zeta basis, and MP2 in a quadruple-zeta one, in the DFT code, 2 runs (19 to 23 atoms): 248 to 436 s each on 32 vCPUs (AMD EPYC).", "CCSD(T) in a triple-zeta basis, and MP2 in a quadruple-zeta one, in the DFT code, in which at least one calculation stopped for want of memory (19 atoms): 105 s on 16 vCPUs (AMD EPYC).", "CCSD(T) in a triple-zeta basis, and MP2 in a quadruple-zeta one, in the DFT code (4 atoms): 4 s on 4 vCPUs (AMD EPYC).", "PBE0-D3(BJ) single points of the two unrelaxed fragments, in the DFT code (19 atoms): 10 s on 4 vCPUs (AMD EPYC)."]}